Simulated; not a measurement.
{"formula": "LaTi4(PO4)6", "space_group": "P1", "property": "band gap", "method": {"name": "HSE06, without phonons or spin–orbit coupling", "program": "dft", "known_error": "In our tests on seven magnetic oxides of Ti or V, HSE06's gap was 0.9 to 2.2 eV wider than the measured one."}, "notes": ["The least direct gap is taken within one spin.", "HSE06 can hold up moments and open a false gap in a compound that is really a metal, as many with one d electron or a mixed valence are.", "Coordinates of k are in the reciprocal axes of the conventional cell.", "The remaining notes are on the crystal's structure and ground state.", "r²SCAN+U can choose the wrong magnetic order, or give one to a crystal that really has none.", "A U can give moments to a compound with one d electron that really has none, as it does the metal SrVO₃, and VO₂, whose ions really pair."], "caution": "The crystal's structure or ground state is in some doubt; see the notes after the results.", "values": {"band_gap_eV": 1.39, "gap_type": "indirect, but nearly direct", "valence_top_at": "zone-boundary point k = (0.5, −0.5, 0)", "conduction_bottom_at": "zone-boundary point k = (0.5, 0, 0)", "least_direct_gap_eV": 1.41, "least_direct_gap_at": "zone-boundary point k = (0.5, 0, 0)", "sizes_of_the_largest_moments_within_atomic_spheres_μB": {"Ti": 0.69}}, "structure": {"cell": {"a": 8.301, "b": 8.319, "c": 8.945, "alpha": 90.08, "beta": 117.55, "gamma": 119.94}, "sites": [["La", "1a", -0.0159, -0.0091, -0.0067], ["Ti", "1a", 0.2605, 0.644, 0.9396], ["Ti", "1a", 0.2663, 0.144, 0.45], ["Ti", "1a", 0.6655, 0.841, 0.5528], ["Ti", "1a", 0.676, 0.352, 0.0649], ["P", "1a", 0.179, 0.4551, 0.2472], ["P", "1a", 0.1866, 0.2508, 0.7589], ["P", "1a", 0.459, 0.0287, 0.2426], ["P", "1a", 0.47, 0.9631, 0.756], ["P", "1a", 0.7516, 0.751, 0.2446], ["P", "1a", 0.7569, 0.5285, 0.7578], ["O", "1a", 0.1183, 0.2479, 0.2584], ["O", "1a", 0.1777, 0.2033, 0.5876], ["O", "1a", 0.2287, 0.4816, 0.0998], ["O", "1a", 0.2498, 0.4591, 0.801], ["O", "1a", 0.2691, 0.8431, 0.0825], ["O", "1a", 0.3047, 0.8154, 0.7982], ["O", "1a", 0.344, 0.2192, 0.9133], ["O", "1a", 0.3401, 0.9871, 0.5766], ["O", "1a", 0.3389, 0.1127, 0.2676], ["O", "1a", 0.3713, 0.6013, 0.4258], ["O", "1a", 0.5519, 0.3706, 0.5835], ["O", "1a", 0.5823, 0.778, 0.0962], ["O", "1a", 0.5805, 0.9952, 0.4104], ["O", "1a", 0.6031, 0.8906, 0.7449], ["O", "1a", 0.6206, 0.1775, 0.1976], ["O", "1a", 0.6375, 0.1599, 0.8998], ["O", "1a", 0.6905, 0.5438, 0.1949], ["O", "1a", 0.7117, 0.5196, 0.9066], ["O", "1a", 0.7801, 0.7968, 0.4215], ["O", "1a", 0.8188, 0.7309, 0.7359], ["O", "1a", 0.9461, 0.5089, 0.8034], ["O", "1a", 0.9612, 0.1075, 0.7337], ["O", "1a", 0.9733, 0.8948, 0.2584], ["O", "1a", 0.9817, 0.4653, 0.1969]], "relaxed_in": "r²SCAN+U (U = 1.4 eV on Ti)", "starting_structure": "a guess, made by putting other elements into another crystal's structure, and relaxing or resizing it with learned potentials"}, "ground_state": {"method": "r²SCAN+U", "program": "dft", "energy_above_hull_meV_per_atom": 7, "band_gap_eV": 0.51, "magnetic_order": "ferromagnetic", "kind_of_order_is_decided_in_this_method": false}, "notes_on_the_results": {"notes": ["Both edges belong to the majority spin.", "The remaining notes are on the crystal's structure and ground state.", "The magnetic order is undecided, since the lowest states are too close to rank with confidence. The spins lie 8.3 Å or more apart and hardly couple, so they would be paramagnetic at all but the lowest temperatures."]}, "run_times": {"this_property": ["HSE06 single point with band energies (35 atoms, 3×3×3 k-mesh, bands at 10 k-points, spin-polarised): 2.9 min on 32 vCPUs (AMD EPYC)."]}}